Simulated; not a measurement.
{"formula": "Sr2CuAu3As4", "space_group": "P-4m2", "property": "orbital make-up of the electronic states", "method": {"name": "r²SCAN, with Löwdin's projections of the states", "program": "our DFT code", "known_error": "In our tests on 61 crystals, our DFT code and VASP agreed within 0.05 eV on a centre and 1 point on a share nine times in ten, but another choice of orbitals often changes a share by 10 to 60% of itself, and typically moves a centre by 0.1 eV, or by 0.3 for an early metal's d and 0.7 for a metal's p."}, "notes": ["Our DFT code projects the states on free atoms' orbitals, made orthogonal by Löwdin's method, and our own script averages over energy, so counts and shares are approximate.", "A shell's centre is the mean energy of the middle 80% of its filled states, over all its element's atoms, and its marks are the means around their 10% and 90% points. Its count includes its share of the bonds, so a formally empty shell has one too.", "Energies are from the Fermi level, and states are counted down to −12 eV, or −17 for As 4s and As 4p. A shell may have gaps between its marks, so its centre is a mean and needn't be a level. Weight in a distant band can pull a mark far out, and the centre too.", "Densities of states are of both spins, and are converged to about 5%, except beside narrow peaks and in dips. Those at the Fermi level are averaged over about 0.1 eV, so beside a steep edge they take in its tail.", "The rest of the states lies in shells that aren't named, such as most elements' outer s, or in no orbital, as between the atoms. Most metals' empty p shells aren't projected on, so their neighbours' counts and shares take in part of that weight.", "The empty d shell of Sr is projected on for the shares, and not for the counts.", "The d shell of Sr is wide enough to take in part of the neighbours' states, so its weight at the Fermi level can be too high.", "These states are calculated without spin–orbit coupling, which would split Au 5d."], "structure": {"cell": {"a": 4.432, "c": 10.885}, "sites": [["Sr", "2g", 0, 0.5, 0.2414], ["Cu", "1a", 0, 0, 0], ["Au", "1b", 0.5, 0.5, 0], ["Au", "2g", 0, 0.5, 0.6398], ["As", "1c", 0.5, 0.5, 0.5], ["As", "1d", 0, 0, 0.5], ["As", "2g", 0, 0.5, 0.8719]], "relaxed_in": "r²SCAN", "starting_structure": "a calculated one from the Alexandria database"}, "values": {"filled_shells": {"Cu 3d": {"electrons_per_atom": 9.8, "centre_eV": -2.73, "lower_mark_eV": -3.5, "upper_mark_eV": -1.7}, "Au 5d": {"electrons_per_atom": 9.6, "centre_eV": -5.11, "lower_mark_eV": -6.3, "upper_mark_eV": -3.0}, "As 4s": {"electrons_per_atom": 1.8, "centre_eV": -11.18, "lower_mark_eV": -12.7, "upper_mark_eV": -4.0}, "As 4p": {"electrons_per_atom": 4.0, "centre_eV": -3.6, "lower_mark_eV": -6.5, "upper_mark_eV": -0.8}}, "states_at_the_fermi_level_per_eV_per_atom": 0.33, "mean_states_per_eV_per_atom_in_ranges_from_the_fermi_level": {"−1.5 to 0 eV": 0.42, "−0.3 to 0 eV": 0.35, "0 to 0.3 eV": 0.28, "0 to 1.5 eV": 0.18}, "shares_at_the_fermi_level_percent": {"As 4p": 60, "Au 5d": 14, "Sr 4d": 10, "Cu 3d": 6, "As 4s": 4, "the rest": 6}, "states_at_the_fermi_level_per_eV_per_atom_of_its_element": {"Sr 4d": 0.16, "Cu 3d": 0.18, "Au 5d": 0.16, "As 4s": 0.029, "As 4p": 0.49}}, "ground_state": {"method": "r²SCAN", "program": "our DFT code", "energy_above_hull_meV_per_atom": 97, "magnetic_order": "none"}, "notes_on_the_results": {"notes": ["Within 1.5 eV of the Fermi level the density of states, per eV and atom and averaged over about 0.1 eV, is highest (0.66) at the lower end of that range. Within 1.5 eV of the Fermi level it is lowest (0.12) at +1.05 eV."]}, "run_times": {"this_property": ["Our DFT code, r²SCAN single point with density of states, 2 runs (10 atoms, 256 k-points, 1,350-point k-mesh for the density of states): 41 to 62 s each on 16 vCPUs (Intel Xeon).", "Of these, the runs added for the analysis of the shells (methods run: r²SCAN) used 17 vCPU-minutes.", "Of these, the runs added for the analysis of the Fermi level (methods run: r²SCAN) used 11 vCPU-minutes.", "A calculation may also rest on runs that weren't added for it."]}}